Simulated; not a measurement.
{"formula": "Na2TiSi4O11", "space_group": "I4/m", "property": "effective masses", "method": {"name": "r²SCAN without spin–orbit coupling or phonons, as the bare bands' conductivity masses, averaged over each edge's carriers at 300 K", "program": "The DFT code and BoltzTraP2 26.3.1", "known_error": "We have no test on bands as narrow as its holes', whose masses depend strongly on the functional, and whose real carriers often hop as small polarons, while in our tests the electrons' masses of 12 semiconductors were 8% off HSE06's."}, "notes": ["A carrier's mass is the harmonic mean over directions.", "The distance to the next band is the least at one k-point, among the states within 0.1 eV of the edge.", "A density-of-states mass gives the effective density of states at 300 K, and can lie under the conductivity mass where a band isn't parabolic.", "Values are capped at 50 mₑ. A heavier mass is only rough, and the interpolation's noise can make it far too light.", "Coordinates of k are in the reciprocal axes of the conventional cell.", "The remaining notes are on the crystal's structure and ground state.", "In a wide-gap oxide of Ti, V, Nb, Ta, Mo or W, the gap in r²SCAN is typically 0 to 15% below the measured edge of absorption, by our tests."], "structure": {"cell": {"a": 10.745, "c": 7.806}, "sites": [["Na", "8h", 0.1286, 0.1835, 0], ["Ti", "4e", 0, 0, 0.2564], ["Si", "16i", 0.012, 0.6914, 0.3078], ["O", "2a", 0, 0, 0], ["O", "2b", 0, 0, 0.5], ["O", "8h", 0.1968, 0.5444, 0], ["O", "16i", 0.0511, 0.8225, 0.2315], ["O", "16i", 0.0973, 0.3683, 0.1876]], "relaxed_in": "r²SCAN", "starting_structure": "a measured one from the Crystallography Open Database"}, "values": {"electron_mass_mₑ": 2.6, "electron_masses_by_direction_mₑ": {"in the ab plane": "over 50", "along c": 0.88}, "electron_density_of_states_mass_mₑ": 14, "effective_density_of_conduction_states_at_300_K_per_cm3": 1.3e+21, "conduction_bottom_at": "zone-boundary point k = (1, 0, 0)", "distance_to_the_next_conduction_band_eV": 0.0, "hole_mass_mₑ": 44, "hole_masses_by_direction_mₑ": {"in the ab plane": "over 50", "along c": 18}, "hole_density_of_states_mass_mₑ": 23, "effective_density_of_valence_states_at_300_K_per_cm3": 2.7e+21, "valence_top_at": "zone-boundary point k = (0.5, 0.5, 0)", "distance_to_the_next_valence_band_eV": 0.0}, "ground_state": {"method": "r²SCAN", "program": "dft", "energy_above_hull_meV_per_atom": 11, "magnetic_order": "none"}, "notes_on_the_results": {"notes": ["The conduction band comes within 0.02 eV of its bottom at the zone-boundary point k = (0.5, 0.5, 0) too.", "Electrons, whose edge lies at the zone-boundary point k = (1, 0, 0): 1100 mₑ in the ab plane and 0.88 along c, with a harmonic mean of 2.64. Their band comes within 0.02 eV of that edge at the zone-boundary point k = (0.5, 0.5, 0), where the gap counts as direct. Their density-of-states mass, with all bands and valleys, is 14.1 mₑ. Two bands meet at the edge.", "Holes, whose edge lies at the zone-boundary point k = (0.5, 0.5, 0): 160 mₑ in the ab plane and 18.1 along c, with a harmonic mean of 44.4. Their density-of-states mass, with all bands and valleys, is 22.8 mₑ. At the edge's own wavevector, the next band lies 0.02 eV lower. Among the states within 0.1 eV of the edge, that vertical distance falls to zero."]}, "run_times": {"this_property": ["r²SCAN single point with band energies, 5 runs (36 atoms, 3×3×3 k-mesh): from 10 s (bands at 28 k-points) to 47 s (bands at 320 k-points) on 16 vCPUs (AMD EPYC), summing to 2.8 min.", "r²SCAN single point with band energies (36 atoms, 3×3×3 k-mesh, bands at 1 k-point): 12 s on 4 vCPUs (AMD EPYC).", "BoltzTraP2, band interpolation and Boltzmann transport (36 atoms, 8 bands, 434 irreducible k-points): 5 s on 4 vCPUs (Intel Xeon).", "Together these used 46 vCPU-minutes."]}}